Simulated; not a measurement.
{"formula": "Co2O(PO4)", "space_group": "C2/c", "property": "magnetic ordering temperature, exchange couplings and magnons", "method": {"name": "r²SCAN+U (U = 2.3 eV on Co) fit to collinear orders' energies, with a classical Monte Carlo", "program": "The DFT code and UppASD 6.0.2", "known_error": "On oxides and fluorides with a U it was mostly too low, and came within a quarter of the measured ordering temperature for 7 of 9 in our first test but only 1 of 11 in a second, where it gave 0.1 to 2 times the measured one, and it was far too high for a ferromagnetic iodide."}, "notes": ["These values belong to the calculated collinear order, which may well not be the real one, and another order would have others.", "The couplings are from the energies of collinear orders, with the relaxed crystal held. 13 runs were made, in cells of up to 32 atoms. The k-meshes have 30 to 60 points.", "The magnons are from linear spin-wave theory without anisotropy.", "The Curie–Weiss temperature is much rougher than an ordering temperature, and can have the wrong sign where couplings compete.", "A coupling's neighbours are the number of such pairs that an atom of its first site has, on average.", "With a U the couplings and magnons may still be too strong. Classical spins order too low, which can hide that in the temperature.", "An element's sites are numbered as they come in the structure.", "The remaining notes are on the crystal's structure and ground state.", "In our tests on oxides, the gap in r²SCAN with a U missed measured ones by 0.5 eV on average, and was about as often too wide as too narrow.", "r²SCAN+U can choose the wrong magnetic order, or give one to a crystal that really has none."], "structure": {"cell": {"a": 7.55, "b": 7.575, "c": 6.999, "beta": 120.05}, "sites": [["Co", "4a", 0, 0, 0], ["Co", "4c", 0.25, 0.25, 0], ["P", "4e", 0, 0.381, 0.25], ["O", "4e", 0, 0.9049, 0.25], ["O", "8f", 0.0322, 0.2614, 0.0927], ["O", "8f", 0.1878, 0.4978, 0.8664]], "relaxed_in": "r²SCAN+U (U = 2.3 eV on Co)", "starting_structure": "a calculated one from the Materials Project"}, "values": {"neel_temperature_K": 297, "mean_field_temperature_K": 645, "curie_weiss_temperature_K": -456, "model_keeps_the_order": true, "magnon_bandwidth_meV": 104, "fastest_magnon_speed_km_per_s": 27, "slowest_magnon_speed_km_per_s": 9.6, "mean_spins_with_what_they_induce_μB": {"Co1": 4.0, "Co2": 3.0}, "chief_couplings": [{"pair": "Co1–Co2", "distance_Å": 2.67, "neighbours": 2, "spins": "parallel", "J_meV": 8.9}, {"pair": "Co1–Co2", "distance_Å": 3.57, "neighbours": 2, "spins": "opposed", "J_meV": -21.8}, {"pair": "Co1–Co1", "distance_Å": 3.5, "neighbours": 2, "spins": "opposed", "J_meV": -71.9}, {"pair": "Co2–Co2", "distance_Å": 3.64, "neighbours": 2, "spins": "opposed", "J_meV": -1.7}]}, "ground_state": {"method": "r²SCAN+U", "program": "dft", "energy_above_hull_meV_per_atom": 20, "magnetic_order": "antiferromagnetic", "kind_of_order_is_decided_in_this_method": false}, "notes_on_the_results": {"notes": ["They are fitted to E = −Σ J e·e over pairs of unit vectors, so a positive J favours parallel spins. There are 7 couplings, out to 5.3 Å, which take in those of longer bonds. Of the couplings, 3 are too small to tell from none, and taken as none. The fit misses the energies by 0.38 meV per spin, where those energies span 120 meV per spin.", "All of one atom's couplings add up to: Co1 +205, Co2 +64.7 meV. In such a sum each counts as positive where it favours this order. In the model, parallel spins lie 117 meV per spin above this order, with the structure held.", "In the model this order is stable against every small turn, so no spiral, canting or other order lies lower.", "With the same couplings, quantum spins that all had one S would have mean-field and Curie–Weiss temperatures (S + 1)/S times as large as these classical ones. But the model's moments differ in size, and if the real spins do too, no such factor holds."]}, "run_times": {"this_property": ["r²SCAN+U single point, 11 runs (spin-polarised): from 8 s (16 atoms, 60 k-points) to 23 s (32 atoms, 30 k-points) on 16 vCPUs, summing to 2.8 min.", "r²SCAN+U single point, 2 runs (16 atoms, 60 k-points, spin-polarised): 17 to 18 s each on 4 vCPUs (AMD EPYC).", "UppASD, classical Heisenberg Monte Carlo temperature scan with the model's ground state and spin waves (4 spins and 12 couplings per cell, supercells of some thousands of spins): 22 s on 16 vCPUs (AMD EPYC).", "Together these used 53 vCPU-minutes."]}}